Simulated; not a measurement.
{"formula": "Rb2AcScS4", "space_group": "P2/m", "property": "Bader charges", "method": {"name": "r²SCAN+rVV10, with Bader's analysis of the density", "program": "our DFT code", "known_error": "In our tests on over 100 crystals, our DFT code's and VASP's mean charges of an element differed by 0.01 e in the median, and by about 0.3 e at most, in perchlorates, where our DFT code's match a calculation with all the electrons."}, "notes": ["A Bader charge is not an oxidation state: in a salt it's usually smaller, and in an alloy it also counts how the atoms share the space.", "Our own script averages the atoms' charges, and gives any maximum of the density on a bond between two like atoms of a non-metal or metalloid to those atoms.", "The values leave out spin–orbit coupling.", "The remaining notes are on the crystal's structure and ground state.", "The gap in r²SCAN+rVV10 is typically 20 to 30% too narrow, by our tests."], "structure": {"cell": {"a": 7.196, "b": 4.141, "c": 7.971, "beta": 107.31}, "sites": [["Rb", "1a", 0, 0, 0], ["Rb", "1e", 0.5, 0.5, 0], ["Sc", "1f", 0, 0.5, 0.5], ["Ac", "1g", 0.5, 0, 0.5], ["S", "2m", 0.2046, 0, 0.6888], ["S", "2n", 0.2343, 0.5, 0.3006]], "relaxed_in": "r²SCAN+rVV10", "starting_structure": "a calculated one from the Alexandria database"}, "values": {"mean_charges_e": {"Rb": 0.8, "Sc": 1.91, "Ac": 2.04, "S": -1.38}, "mean_basin_volumes_Å3": {"Rb": 28.1, "Sc": 11.1, "Ac": 24.4, "S": 33.8}}, "ground_state": {"method": "r²SCAN+rVV10", "program": "our DFT code", "energy_above_hull_meV_per_atom": 70, "magnetic_order": "none"}, "run_times": {"this_property": ["Our DFT code, r²SCAN+rVV10 single point with Bader charges (8 atoms, 168 k-points): 17 s on 4 vCPUs (AMD EPYC)."]}}